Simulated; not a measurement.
{"formula": "ErNiAl4", "space_group": "Cmcm", "property": "relaxed structure and formation energy", "method": {"name": "r²SCAN", "program": "our DFT code", "known_error": "On compounds of trivalent lanthanides with 4f in the core in our tests, it missed measured volumes by 1.5% and five formation enthalpies by 0.1 eV per atom on average."}, "notes": ["A learned potential took the relaxation's first steps, and DFT finished it. No distortion of lower symmetry was looked for, except any that an order of spins or orbitals brings, so the crystal may be unstable against one.", "The hull is built from a list of measured and predicted phases of these elements, in the same method. Most of those were relaxed by a learned potential and then loosely by DFT, which in a few left the potential's cell as it was.", "The states at the Fermi level are averaged over about 0.1 eV.", "A label such as Al1 counts that element's sites, in the structure's order.", "Our list of phases has no other structure of this formula, so none was compared.", "Er is calculated as trivalent, with its 4f electrons held in the core, so their moment and levels are left out. Its PAW file is pslibrary's, regenerated with an added f projector that was set by agreement with VASP."], "values": {"formation_energy_eV_per_atom": -0.576, "energy_above_hull_meV_per_atom": 0, "band_gap_eV": 0.0, "states_at_fermi_level_per_eV_per_atom": 0.31, "unenhanced_sommerfeld_coefficient_mJ_per_K2_per_mol_of_atoms": 0.74, "density_g_per_cm3": 5.51, "volume_Å3_per_atom": 16.76, "magnetic_order_without_4f_moments": "none", "dimensions_of_bonding": 3, "is_polar": false, "nearest_neighbours_Å": {"Ni–Al": 2.3, "Al–Al": 2.59, "Er–Al": 2.97}, "neighbours": {"Er": "13 Al at 2.97 to 3.36 Å and 2 Ni at 3.08 Å", "Ni": "7 Al (1 at 2.30, 2 at 2.37 and 4 at 2.46 Å) and 2 Er at 3.08 Å", "Al1": "8 Al (4 at 2.84, 2 at 2.89 and 2 at 3.29 Å) and 4 Er at 3.16 Å [cuboctahedron]", "Al2": "1 Ni at 2.30 Å, 8 Al (4 at 2.84 and 4 at 2.94 Å) and 3 Er (1 at 2.97 and 2 at 3.36 Å) [distorted cuboctahedron]", "Al3": "3 Ni (1 at 2.37 and 2 at 2.46 Å), 6 Al at 2.59 to 2.94 Å and 3 Er (2 at 3.02 and 1 at 3.20 Å)"}, "shortest_distances_of_other_pairs_Å": {"Ni–Ni": 3.92}, "lowest_mixture_of_other_formulas": [{"formula": "ErNi3Al9", "space_group": "R32", "share_of_atoms": 0.433, "formation_energy_eV_per_atom": -0.554, "structure_is_from": "the Materials Project"}, {"formula": "ErAl2", "space_group": "Fd-3m", "share_of_atoms": 0.4, "formation_energy_eV_per_atom": -0.573, "structure_is_from": "the Materials Project"}, {"formula": "Ni2Al3", "space_group": "P-3m1", "share_of_atoms": 0.167, "formation_energy_eV_per_atom": -0.64, "structure_is_from": "the Materials Project"}], "energy_above_that_mixture_meV_per_atom": -1}, "structure": {"cell": {"a": 4.018, "b": 15.208, "c": 6.584}, "sites": [["Er", "4c", 0, 0.3811, 0.25], ["Ni", "4c", 0, 0.7274, 0.25], ["Al", "4a", 0, 0, 0], ["Al", "4c", 0, 0.5763, 0.25], ["Al", "8f", 0, 0.1886, 0.0533]], "relaxed_in": "r²SCAN", "before_relaxation": {"source": "a calculated one from the Materials Project", "space_group": "Cmcm", "cell": {"a": 4.028, "b": 15.22, "c": 6.546}, "sites": [["Er", "4c", 0, 0.3811, 0.25], ["Ni", "4c", 0, 0.7264, 0.25], ["Al", "4a", 0, 0, 0], ["Al", "4c", 0, 0.5759, 0.25], ["Al", "8f", 0, 0.1886, 0.0529]]}}, "measured": ["The measured magnetic order of its Er atoms is antiferromagnetic, in an incommensurate, sinusoidally modulated pattern (quoted by White et al., Annual Condensed Matter and Materials Meeting, 2017). The calculation holds the 4f electrons of Er in the core, and so leaves out their moments.", "A real order can be non-collinear, or repeat over a longer distance than any of the few arrangements that are calculated."], "notes_on_the_results": {"notes": ["The formation energy is relative to hcp Er (with weak ferromagnetic 5d moments in r²SCAN; another order or stacking of that metal may lie slightly lower), ferromagnetic fcc Ni and fcc Al.", "The relaxed crystal is itself among the listed phases, one from the Materials Project, and the Materials Project or the COD lists a sample in its space group.", "Formation energies here have false steps from one lanthanide to the next. The energy above the hull mostly cancels these steps. These calculations overstate the lanthanides' contraction. In our r²SCAN tests against measured cells, insulators' volumes were typically 2% too large with Pr or Nd and 1 to 2% too small with Dy to Tm, against 0.5% too large with Y, La or Lu.", "No lower state came from starting with parallel or opposed spins."]}, "run_times": {"relaxation_and_ground_state": ["The learned potential PET-OMat, first guess at the structure, which DFT may not use (12 atoms): 11 s on 4 vCPUs (AMD EPYC).", "Our DFT code, r²SCAN single point, 8 runs (12 atoms): from 8 s (162 k-points, light settings) to 59 s (162 k-points, spin-polarised, light settings) on 4 vCPUs, summing to 4.0 min.", "Our DFT code, r²SCAN single point, 5 runs: from 14 s (12 atoms, 480 k-points) to 22 s (24 atoms, 96 k-points, spin-polarised, light settings) on 16 vCPUs, summing to 99 s.", "Our DFT code, r²SCAN relaxation (12 atoms, 200 k-points, 6 steps): 23 s on 16 vCPUs (AMD EPYC).", "Our DFT code, r²SCAN single point with band energies (12 atoms, 240 k-points, bands at 217 k-points): 13 s on 16 vCPUs (Intel Xeon).", "Together these used 53 vCPU-minutes."]}}